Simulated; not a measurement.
{"formula": "SrCuSF", "space_group": "P4/nmm", "property": "refractive index and optical absorption", "method": {"name": "r²SCAN by independent particles, moved to HSE06's gap, without excitons, local fields, phonons or spin–orbit coupling", "program": "dft", "known_error": "In our tests on 54 crystals with direct gaps over 1.2 eV, it missed the refractive index measured below the gap by 3% on average, while Abbe numbers were about a quarter too high, and absorption near the edge was often only half the measured."}, "notes": ["The onsets share the error of HSE06's gap. In our tests on 80 compounds of Cu or Ag, HSE06 missed the measured gap by 0.35 eV on average, and was usually too narrow.", "The remaining notes are on the crystal's structure and ground state.", "r²SCAN puts Cu's and Ag's filled d levels too high, so such a compound's gap is typically 0.6 to 1.1 eV too narrow, and can close."], "structure": {"origin_choice": 2, "cell": {"a": 3.935, "c": 8.663}, "sites": [["Sr", "2c", 0.25, 0.25, 0.3308], ["Cu", "2a", 0.75, 0.25, 0], ["S", "2c", 0.25, 0.25, 0.8396], ["F", "2b", 0.75, 0.25, 0.5]], "relaxed_in": "r²SCAN", "starting_structure": "a calculated one from the Materials Project"}, "values": {"refractive_index_at_long_wavelengths": 2.2, "electronic_permittivity": 4.85, "refractive_index_at_589_nm": 2.3, "refractive_index_at_589_nm_by_polarisation": {"across c": 2.36, "along c": 2.2}, "birefringence_at_long_wavelengths": 0.118, "birefringence_at_589_nm": 0.158, "abbe_number": 14, "onset_of_direct_absorption_at_1_per_μm_eV": 2.93, "onset_above_band_gap_eV": 0.05, "onset_of_direct_absorption_at_10_per_μm_eV": 3.89, "direct_absorption_at_589_nm_per_μm": 0, "efficiency_of_an_ideal_solar_cell_0.5_μm_thick_by_direct_absorption_percent": 5.1}, "ground_state": {"method": "r²SCAN", "program": "dft", "energy_above_hull_meV_per_atom": 0, "magnetic_order": "none"}, "notes_on_the_results": {"notes": ["Every transition is moved up by 0.83 eV, which makes the least direct gap 2.88 eV, as in HSE06. That is also its band gap.", "The transition across r²SCAN's least direct gap, at Γ, is allowed: its Kane energy 2|p|²/m is 1.5 eV, as a mean over polarisations (2.3 across c and 0.00 along c). That is summed over the 2 transitions within about 0.03 eV of the lowest.", "Some polarisation reaches 1 per μm at 2.91 eV, and at 3.60 eV all of them do, a spread of 0.70 eV. By axis, it is first reached at 2.91 eV across c and 3.60 eV along c.", "Up to 10 eV, the mean ε₂, smoothed, has peaks of 6.2 at 5.0 eV, 5.5 at 6.3 eV, 9.6 at 8.1 eV and 6.5 at 9.7 eV.", "Sunlight (AM1.5G) offers 2.6 mA/cm² above the band gap of 2.88 eV, of which a film 500 nm thick on a mirror, with no reflection at its front, absorbs 2.2. With only the radiative loss of a perfect absorber with that gap, a film's efficiency would be 5.1%."]}, "run_times": {"this_property": ["HSE06 single point (8 atoms, 64 k-points): 11 s on 16 vCPUs (Intel Xeon).", "r²SCAN single point with independent-particle optics, 2 runs (8 atoms, 128 k-points): 11 s (1 k-point for the optics, 23 empty bands) and 92 s (38 empty bands) on 4 vCPUs (Intel Xeon).", "Together these used 9.8 vCPU-minutes."]}}